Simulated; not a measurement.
{"formula": "Ba2CaZn", "space_group": "P4/mmm", "property": "magnetic moments under pressure", "method": {"name": "r²SCAN, from cells of slightly less and more volume with the shape and atoms relaxed, at 0 K", "program": "dft", "known_error": "In our tests of r²SCAN on three strongly magnetic metals, the net moment's fall with pressure was within 12% of the measured one in two of them, but three times too small in YFe₂, and in 29 crystals whose d ln m/d ln V was 1 or more, another meta-GGA found no magnetic order in half, and typically differed by a factor of two in the rest."}, "caution": "Some of these results are doubtful; see the notes after them.", "values": {"log_moment_slope_with_log_volume": null, "hydrostatic_bulk_modulus_GPa": 15.8}, "structure": {"cell": {"a": 4.124, "c": 10.277}, "sites": [["Ba", "2g", 0, 0, 0.3132], ["Ca", "1c", 0.5, 0.5, 0], ["Zn", "1d", 0.5, 0.5, 0.5]], "relaxed_in": "r²SCAN", "starting_structure": "a calculated one from the Alexandria database"}, "ground_state": {"method": "r²SCAN", "program": "dft", "energy_above_hull_meV_per_atom": 34, "magnetic_order": "ferromagnetic", "kind_of_order_is_decided_in_this_method": false}, "notes_on_the_results": {"notes": ["With 2% less and more volume (steps of 0.02 in ln V), and the shape and atoms relaxed, in the same magnetic order, the pressure changes by +0.32 and −0.31 GPa, which is a bulk modulus of 15.8 GPa. Each 1% of volume changes a by 0.28% and c by 0.43%.", "The moments are lost when squeezed and when stretched, so no slope is given. From the squeezed cell to the stretched one, the integral of the spin density's size is 0.000, 0.059 and 0.000 μB per atom.", "Its elastic constants give a hydrostatic bulk modulus of 14.4 GPa instead, so the modulus and any slopes are rough.", "The remaining notes are on the crystal's structure and ground state.", "The magnetic order is undecided, since the lowest states are too close to rank with confidence. DFT often gives a metal weak moments that the real one lacks, so this one's may not be real."]}, "run_times": {"this_property": ["r²SCAN relaxation in a fixed cell, 12 runs (4 atoms, 1,280 k-points, spin-polarised): from 25 s (1 step) to 51 s (3 steps) on 16 vCPUs (AMD EPYC), summing to 7.7 min."]}}